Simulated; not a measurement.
{"formula": "KCu2NbSe4", "space_group": "Ama2", "property": "doping limits", "method": {"name": "r²SCAN+rVV10 supercells of the charged native defects, at one k-point, corrected for their size, and set against HSE06's band edges", "program": "VASP 6.6.1, with our DFT code for the band edges and the permittivity, and pydefect 0.10.1 for the correction", "known_error": "Where two crystals' limits differed by 0.75 eV or more, the one with the lower value had reached the higher measured carrier density in 26 of 26 p-type pairs, mostly against three oxides, and 36 of 47 n-type ones, and in wide gaps the limits can be too hopeful by 0.7 eV or more."}, "notes": ["A limit is the Fermi level at which the first of these native defects costs nothing, and says nothing of whether a dopant dissolves or is shallow.", "The remaining notes are on the crystal's structure and ground state.", "r²SCAN+rVV10 puts Cu's and Ag's filled d levels too high, so such a compound's gap is typically 0.6 to 1.1 eV too narrow, and can close."], "structure": {"cell": {"a": 7.62, "b": 18.814, "c": 5.639}, "sites": [["K", "4b", 0.25, 0.1822, 0], ["Cu", "4a", 0, 0, 0.2634], ["Cu", "4b", 0.25, 0.3929, 0.2453], ["Nb", "4b", 0.25, 0.3895, 0.7454], ["Se", "4b", 0.25, 0.2868, 0.4904], ["Se", "4b", 0.25, 0.4972, 0.4972], ["Se", "8c", 0.0089, 0.1076, 0.4964]], "relaxed_in": "r²SCAN+rVV10", "starting_structure": "a measured one from the Crystallography Open Database"}, "values": {"host_band_gap_eV": 2.21, "p_type_limit_above_valence_band_eV": -0.26, "n_type_limit_below_conduction_band_eV": 0.5, "growth_for_these_limits": "the best for each doping", "are_only_lower_bounds": true}, "ground_state": {"method": "r²SCAN+rVV10", "program": "our DFT code", "energy_above_hull_meV_per_atom": 0, "magnetic_order": "none"}, "notes_on_the_results": {"notes": ["The limits are from vacancies of K, Cu, Nb and Se; interstitial K, Cu, Nb and Se; the antisites Se on K, Se on Cu, Se on Nb, K on Se, Cu on Se, Nb on Se, Nb on K, Nb on Cu and Cu on Nb. Net charges are in brackets, with any spin. With its electrons paired, each is taken at its usual charges, or, if it has none, at growing charges of both signs, up to one that is too great for it, and beyond 4 only as far as its ions' full charges lead. Unpaired electrons are tried where one of those states has a level for them. A listed state needn't be the defect's stable one anywhere in the gap, and at a high charge may include carriers that the host traps beside it. The supercell has 48 atoms, and its images lie 9.5 Å apart. There, at one mean-value k-point, away from Γ, VASP relaxed 174 defect structures with PBEsol, and then, with r²SCAN+rVV10, each defect's best at each charge that it held. A relaxation stops, often at its first step in the second functional, once it is predicted to gain under 4 meV more in the first or 8 meV in the second, and that gain is counted. One that runs out of steps may have up to 50 meV left. The size correction (after Kumagai and Oba) uses a static permittivity of 8.4 to 14.1 by axis.", "Aligned by the mean electrostatic potential, HSE06's valence-band top lies 0.42 eV below r²SCAN+rVV10's, and its conduction-band bottom 0.21 eV above r²SCAN+rVV10's, whose gap is 1.59 eV with the supercell's settings. The chemical potentials are bounded by the crystal's competing phases, calculated in our DFT code with r²SCAN+rVV10 at 0 K. Any lower form of its own formula is ignored.", "p-type limit: −0.26 eV, counted from the valence-band top into the gap, and so inside the band. Only with the Fermi level there would interstitial Cu (+) cost nothing. By HSE06's edges that is too near the edge to tell whether p-type doping is hindered. This is in the growth that favours p-type doping most, with chemical potentials, counted from the elements at 0 K, of −2.48 eV for K, −0.47 eV for Cu, −2.95 eV for Nb and −0.09 eV for Se, in equilibrium with solid K₃Cu₃Nb₂Se₈ from the Materials Project, solid NbSe₃ from the Materials Project and solid K₃CuNb₂Se₁₂ from the Materials Project.", "In that growth, with the Fermi level at the valence-band top, the formation energies, in the order in which the donors would pin it, are 0.26 eV for interstitial Cu (+), 0.72 eV for interstitial K (+), 2.31 eV for Se on Nb (3+), 3.46 eV for interstitial Nb (4+, spin 1/2), 2.99 eV for interstitial Nb (3+), 2.00 eV for Se on Nb (2+, spin 1/2), 2.05 eV for Nb on Cu (2+), 1.15 eV for Se on K (+), 3.83 eV for K on Se (3+), 6.55 eV for Nb on Se (5+), 2.74 eV for the Se vacancy (2+), 5.71 eV for Nb on Se (4+, spin 1/2), 1.55 eV for Se on Cu (+), 3.20 eV for interstitial Nb (2+, spin 1/2), 3.27 eV for K on Se (2+, spin 1/2), 6.46 eV for Nb on Se (3+), 2.24 eV for Nb on Cu (+, spin 1/2), 2.50 eV for the Se vacancy (+, spin 1/2), 6.37 eV for Nb on Se (2+, spin 1/2), 3.24 eV for Se on Nb (+), 3.26 eV for Cu on Se (+), 3.58 eV for K on Se (+) and 6.96 eV for Nb on Se (+, spin 1). Where a defect costs more at a greater charge, by these energies it never takes that charge with the Fermi level in the gap. For Nb on K (4+) there is only a rough estimate from PBEsol, by which it would pin the Fermi level later. Interstitial Cu (+) has 3 Se at 2.47 to 2.50 Å and 3 Cu at 2.54 to 2.57 Å.", "n-type limit: 0.50 eV, counted from the conduction-band bottom into the gap. With the Fermi level there, the Cu vacancy (−) costs nothing. This is in the growth that favours n-type doping most, with chemical potentials, counted from the elements at 0 K, of −2.01 eV for K, 0.00 eV for Cu, −1.76 eV for Nb and −0.73 eV for Se, in equilibrium with elemental Cu, solid K₃Cu₃Nb₂Se₈ from the Materials Project and solid KNb₂Se₄ (structure by analogy).", "In that growth, with the Fermi level at the conduction-band bottom, the formation energies, in the order in which the acceptors would pin it, are −0.50 eV for the Cu vacancy (−), −0.32 eV for the K vacancy (−), 0.32 eV for Cu on Nb (3−, spin 1/2), 0.61 eV for Cu on Nb (4−), 0.97 eV for Se on K (3−), 0.65 eV for interstitial Se (2−), 2.11 eV for the Nb vacancy (5−), 1.72 eV for the Nb vacancy (4−, spin 1/2), 0.88 eV for Se on K (2−, spin 1/2), 1.90 eV for Se on Nb (3−), 2.65 eV for Se on Nb (4−, spin 1/2), 3.38 eV for Se on Nb (5−), 0.68 eV for Se on K (−), 0.80 eV for interstitial Se (−, spin 1/2), 2.05 eV for Se on Nb (2−, spin 1/2), 2.74 eV for the Se vacancy (2−), 5.83 eV for Nb on Se (3−), 2.40 eV for the Se vacancy (−, spin 1/2), 5.44 eV for Nb on Se (2−, spin 1/2), 2.77 eV for Cu on Se (−), 2.88 eV for Se on Nb (−), 3.67 eV for K on Se (−) and 5.74 eV for Nb on Se (−, spin 1). Where a defect costs more at a greater charge, by these energies it never takes that charge with the Fermi level in the gap. Around the Cu vacancy (−), its 4 nearest Se (at first 2.42 Å away) move by up to 0.1 Å outwards and 0.1 Å inwards, and its 2 nearest Nb (at first 2.82 Å away) move about 0.05 Å inwards.", "Interstitial Nb (5+), Se on K (3+), Se on K (2+), Se on Cu (3+), Se on Cu (2+), Cu on Se (3+), Cu on Se (2+), Nb on Se (7+), Nb on Se (6+), Nb on Cu (4+) and Nb on Cu (3+) are left out, since each doesn't hold that charge here, and takes electrons from the valence band or from distant atoms. Se on Nb (7−), Se on Nb (6−), K on Se (3−), K on Se (2−), Cu on Se (3−) and Cu on Se (2−) are left out, since each doesn't hold that charge here, and gives electrons to the conduction band or to distant atoms. Whether a defect holds a charge was tested only in PBEsol or r²SCAN, so a state that is left out might be held with the Fermi level between r²SCAN's band edge and HSE06's. The p-type limit lies beyond r²SCAN's own band edge, so such a state could pin the Fermi level sooner. Cu on K wasn't calculated, being neutral at the ions' usual charges. But such an added ion may take another charge, so a limit may be too hopeful. A hole or an electron in a wide orbital that is made of a band's own states is taken to move with that band's edge from r²SCAN to HSE06. The formation energies above include that change, which is 0.84 eV for Se on Cu (+) and 0.84 eV for Se on Nb (+)."]}, "run_times": {"this_property": ["Our DFT code, r²SCAN single point, 2 runs (16 atoms): 21 s (24 k-points) and 43 s (120 k-points) on 4 vCPUs (AMD EPYC).", "Our DFT code, r²SCAN single point with band energies (16 atoms, 24 k-points, bands at 50 k-points): 20 s on 16 vCPUs (AMD EPYC).", "Our DFT code, r²SCAN single point with band energies (16 atoms, 24 k-points, bands at 18 k-points): 38 s on 4 vCPUs (AMD EPYC).", "Our DFT code, HSE06 single point with band energies (16 atoms, 36 k-points, bands at 3 k-points): 4.2 min on 16 vCPUs (AMD EPYC).", "Our DFT code, r²SCAN single point with band energies (16 atoms, 48 k-points, bands at 4 k-points): 33 s on 4 vCPUs (Intel Xeon).", "Our DFT code, r²SCAN DFPT Γ-point phonons, permittivity and Born charges with their ground state (16 atoms, 48 k-points, further k-points of its own for the field's response): 1.9 min on 16 vCPUs (AMD EPYC).", "Our DFT code, r²SCAN DFPT Γ-point phonons with their ground state (16 atoms, 162 k-points): 2.4 min on 16 vCPUs (AMD EPYC).", "pydefect, finite-size charge corrections, 230 runs: 2 to 5 s each on 4 vCPUs (AMD EPYC), summing to 11 min.", "Its runs, timed or not, include those on the perfect crystal, and any on an element, but not those behind its hull of competing phases."]}}